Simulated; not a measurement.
{"film": "amorphous InGaZnO₄", "defect": "an oxygen vacancy", "series": "Oxygen vacancies in amorphous InGaZnO₄, from site to site", "method": "Plane-wave PAW DFT in our DFT code, at the one k-point (¼, ¼, ¼) and at the film's own fixed lattice. r²SCAN found the structures, with the middle of a smooth cutoff at 330 eV in the searches and then at 540 eV. HSE06, DD-PBE0 and HISS are single points at those structures, at 510 eV. DD-PBE0 has 1/ε∞ = 0.276 of exact exchange, by the film's calculated ε∞, and HISS is a double range-separated hybrid. An even number of electrons was relaxed without spin, and then tested for a lower magnetic state in r²SCAN, but in the hybrids only at saddles with a narrow gap. \"HSE06, relaxed\" is no single point, but has each structure converged again in HSE06. At each charge DFT relaxed starting structures about the site, and for a full shell that stayed there a learned potential proposed more. The lowest form at the site was taken, which needn't be the lowest in the cell. Where hops were searched, it then settled, step by step, into any lower minimum that it reaches with its electrons kept, either over less than 0.2 eV or, if that minimum is no hop away, by a way no higher than its lowest hop. Values are for the settled form unless they say otherwise. A vacancy lies at that O site of the perfect film which is left over when all O are matched to those by the least movement, so it can move while trapped electrons stay on some of the same metals. An ionised one often settles at another site, and its main level then includes that move. Annealing, which wasn't done, would let an ionised one find lower sites and the glass close up further about it, and so raise its levels. A formation energy has the Fermi level at the conduction edge, counts O from ½O₂ and H from ½H₂ at rest, and has Kumagai and Oba's correction for a charge's images. A level (q/q′) is the Fermi level at which those charges tie. Levels are counted from the same method's conduction edge in the perfect cell, with its atoms at rest, so a negative one is in the gap and a positive one in the band. That edge is at Γ, from a 2×2×2 mesh. Electrons that spread over more than a quarter of the atoms are the band's, and give no value. Atoms' shares and charges, lengths and harmonic wavenumbers are r²SCAN's. A free energy adds the ideal gas and three modes for each atom that comes or goes, and no other change in the film's vibrations or edges. To see whether the glass itself had relaxed, each full shell's form was undone, with any missing O put back in the best of up to 25 holes. A form one hop away wasn't, and may include such a gain. It's the end of one of the lowest few hops, and others may end lower. In, Ga and Zn count as bonded to O within 2.65, 2.35 and 2.5 Å, and to H within 2.45, 2.2 and 2.25. A bond to O is broken or made if it passes that by 0.15 Å on both sides. Coordinates are in Å from the O, the vacant site, the H or the middle of two H.", "film's_making": "The film is modelled by 8 cubic, periodic and stoichiometric cells of 168 atoms, with no surface and no hydrogen of their own. A learned potential cooled each from a melt, at 10 K/ps from 1,900 to 700 K, at no pressure. r²SCAN relaxed the cells to zero pressure, though a cube keeps a shear stress of about 1 GPa, and aged them: it put a vacancy (neutral, and +2) or a proton at each O, or a hydride beside each metal atom, relaxed, undid that and relaxed again, and kept any form that was over 0.04 eV lower with no O–O or metal–metal bond. A wider search can still find lower ones. A sputtered or ALD film isn't made so, and its structure may differ.", "known_errors": "At 34 sites r²SCAN's search was repeated with twice the effort and another seed. Of their 60 forms, 49 kept their energy within 0.05 eV. Seven came out lower, by up to 0.4 eV (about 30% of r²SCAN's gap), and four higher, by up to 0.75. Forms in five compositions were relaxed again in cells eight times as large, in r²SCAN at the lower cutoff and with no new search. Some bare vacancies then gave their electrons to the band, and fell by 0.4 to 1.5 eV (30% of r²SCAN's gap or more), so the small cell can hold forms that a film wouldn't. They were all three neutral ones whose filled level lay within 0.3 eV of the conduction edge, three of 13 from there to 0.7, and seven of nine at +1 within 0.6, but none of 13 deeper forms. With electrons kept at the defect, 39 levels moved by 0.05 eV (root mean square; 4% of that gap), and 81 formation energies by 0.06, but 20 others, in which more than five atoms move over 0.5 Å, by 0.18 (15%). At the same structures, 16 r²SCAN levels differed in VASP by 0.04 eV, and 40 formation energies by 0.07 (root mean squares; 3 and 5% of the gap). From each method's conduction edge, 29 levels lay on average 0.57 eV higher in r²SCAN than in the RPA with G₀W₀'s edge, and 0.40 higher in HSE06 (19 and 14% of G₀W₀'s gap). DD-PBE0's and HISS's differed from the RPA's by 2 and 5% of it (root mean squares), though their gaps are 17% wider. Where the ionised vacancy barely stays at its site, how far it settles depends on the search. ", "lab_check": "We found no measured thermodynamic level or formation energy of this defect in an amorphous film, so those and their trends with composition are unchecked. In crystalline ZnO, each method makes the vacancy deep, with no stable +1 charge, as is observed. Its filled level's depth there was 32% (1.0 eV) less than its absorption peak's energy in HSE06, which misses our bar of 0.8 eV, and 9 to 11% less in DD-PBE0 and HISS. With no bar set, 53 neutral vacancies' filled levels in amorphous InGaZnO₄ were compared with the mean optical depths of states in two sorts of transistor, which were put down to vacancies only by comparison with DFT. On average HSE06's were 17 and 31% too shallow, DD-PBE0's 36 and 13% too deep, and HISS's within 15%. HSE06's gap of amorphous InGaZnO₄ is 21% under measured ones, and DD-PBE0's and HISS's are 8 to 9% over.", "cell": {"atoms": "In24 Ga24 Zn24 O96", "side_Å": 12.96, "film's_density_g/cm³": 5.84}, "site": "cell 4, site 102 (Ga2Zn2), an O that was chosen at random, apart from its cell's others", "that_O_in_the_perfect_film": {"its_metals_(and_how_many_O_each_has)": "Ga at 1.88 Å (4 O), Zn at 1.94 Å (4 O), Zn at 2.07 Å (4 O), Ga at 2.08 Å (5 O)", "Bader_charge_e": -1.31, "electron's_potential_energy_over_the_mean_at_O_eV": -0.59, "atoms_within_3.5_Å_xyz": "O 0.00 0.00 0.00; Ga 0.85 -1.68 0.06; Zn 0.34 1.14 -1.54; Zn -1.81 0.62 0.79; Ga 0.94 0.48 1.79; O 2.11 -0.92 1.17; O -0.63 1.57 1.98; O -0.23 -2.76 1.08; O 0.53 -0.11 -3.17; O 1.74 -2.52 -1.30; O 1.67 2.56 -1.32; O -3.19 1.14 -0.33; O -1.06 2.11 -2.49; O -3.05 -0.86 1.38; Zn 0.39 -2.04 -2.77"}, "cell's_gap_eV": {"r²SCAN": 1.54, "HSE06": 2.65, "DD-PBE0": 3.6, "HISS": 3.55, "HSE06, relaxed": 2.73}, "calculated_static_permittivity_in_the_correction": 13.1, "charges": [{"charge": "+2", "starting_structures": "29, of which 7 went to another place or bonding", "has_settled_at_another_O_site": {"its_metals_(and_how_many_O_each_has)": "Ga at 1.84 Å (4 O), Zn at 1.89 Å (4 O), Ga at 1.93 Å (5 O)", "Bader_charge_e": -1.31, "electron's_potential_energy_over_the_mean_at_O_eV": 0.04}, "from_the_chosen_site_Å": 2.58, "film's_change": {"furthest_move": "O by 2.21 Å", "move_over_0.5_Å": "8 O, 2 Zn, 1 In and 1 Ga", "bonds_broken": "1 In–O and 4 Zn–O", "bonds_made": "2 Ga–O and 6 Zn–O"}, "atoms_within_3.5_Å_xyz": "O 0.00 -1.49 -0.88; Zn 0.93 -1.30 0.82; Ga -1.71 -0.84 -1.04; O -1.69 0.99 -1.08; Ga -1.34 1.77 0.55; O -1.32 0.65 2.05; O 2.08 -0.03 1.74; O 0.18 2.73 0.69; Zn 1.42 1.81 1.79; O -2.60 -1.22 0.58; O 0.14 -2.70 2.04; Zn -1.57 -2.78 1.18", "formation_energy_eV": {"r²SCAN": 2.92, "HSE06": 3.12, "DD-PBE0": 3.96, "HISS": 4.11, "HSE06, relaxed": 3.17}, "of_which_the_images'_correction_in_r²SCAN_eV": 0.2, "formation_energy_at_the_chosen_site,_before_it_settles_eV": {"r²SCAN": 4.76, "HSE06": 5.0, "DD-PBE0": 5.86, "HISS": 6.12, "HSE06, relaxed": 5.05}}, {"charge": "+1", "starting_structures": "4, of which 1 gave electrons to the conduction band", "trapped_electrons": {"of_the_highest_filled_level": "Ga with 3 O has 22% (and gains 0.44 e), Zn with 3 O has 20% (and gains 0.26 e)", "closest_of_those_metals": "Ga–Zn at 2.90 Å, against 3.28 in the perfect film"}, "film's_change": {"furthest_move": "O by 0.93 Å", "move_over_0.5_Å": "2 O", "bonds_made": "1 Zn–O"}, "trapped_electrons'_Kohn–Sham_level_eV": {"r²SCAN": -1.22, "HSE06": -1.93, "DD-PBE0": -2.82, "HISS": -2.61, "HSE06, relaxed": -1.82}, "formation_energy_eV": {"r²SCAN": 4.7, "HSE06": 4.81, "DD-PBE0": 5.28, "HISS": 5.58, "HSE06, relaxed": 4.84}, "of_which_the_images'_correction_in_r²SCAN_eV": 0.1}, {"charge": "0", "starting_structures": "34, of which 1 gave electrons to the conduction band", "trapped_electrons": {"of_the_highest_filled_level": "Zn with 2 O has 20% (and gains 0.52 e), Ga with 3 O has 18% (and gains 0.66 e)", "closest_of_those_metals": "Zn–Ga at 2.49 Å, against 3.28 in the perfect film"}, "film's_change": {"furthest_move": "O by 0.92 Å", "move_over_0.5_Å": "2 O and 1 Ga", "bonds_made": "2 Zn–O"}, "atoms_within_3.5_Å_xyz": "Ga 0.75 -1.19 -0.15; Zn 0.28 0.96 -1.30; Zn -1.95 0.64 0.98; O -0.28 -2.05 1.19; Ga 1.05 0.40 2.13; O -0.56 1.33 1.99; O 2.09 -0.75 1.12; O 1.62 2.45 -1.27; O 1.73 -2.38 -1.27; O -0.97 2.01 -2.40; O -3.11 1.07 -0.37; Zn 0.36 -2.07 -2.76", "trapped_electrons'_Kohn–Sham_level_eV": {"r²SCAN": -1.21, "HSE06": -1.91, "DD-PBE0": -2.79, "HISS": -2.52, "HSE06, relaxed": -1.9}, "formation_energy_eV": {"r²SCAN": 3.9, "HSE06": 3.77, "DD-PBE0": 3.83, "HISS": 4.21, "HSE06, relaxed": 3.77}, "a_lower_form_one_hop_away": {"hop": "the vacancy moves", "barrier_in_r²SCAN_eV": 2.28, "formation_energy_eV": {"r²SCAN": 3.23, "HSE06": 3.07, "DD-PBE0": 3.15, "HISS": 3.61, "HSE06, relaxed": 3.06}}}], "level_(+2/0)_from_the_conduction_edge_eV": {"r²SCAN": 0.49, "HSE06": 0.32, "DD-PBE0": -0.06, "HISS": 0.05, "HSE06, relaxed": 0.3}, "that_level_with_the_lower_forms_one_hop_away_eV": {"r²SCAN": 0.15, "HSE06": -0.03, "DD-PBE0": -0.41, "HISS": -0.25, "HSE06, relaxed": -0.06}, "stable_charge_at_the_conduction_edge,_before_any_hop": {"r²SCAN": "+2", "HSE06": "+2", "DD-PBE0": "0", "HISS": "+2", "HSE06, relaxed": "+2"}, "those_methods_agree_on_it": false, "levels_with_every_charge_at_the_chosen_site_eV": {"(+2/0)": {"r²SCAN": -0.43, "HSE06": -0.62, "DD-PBE0": -1.02, "HISS": -0.95, "HSE06, relaxed": -0.64}, "(+2/+1)": {"r²SCAN": -0.06, "HSE06": -0.19, "DD-PBE0": -0.59, "HISS": -0.53, "HSE06, relaxed": -0.22}, "(+1/0)": {"r²SCAN": -0.79, "HSE06": -1.04, "DD-PBE0": -1.44, "HISS": -1.37, "HSE06, relaxed": -1.07}}, "correlation_energy_U_there,_the_second_electron's_level_less_the_first's_eV": {"r²SCAN": -0.74, "HSE06": -0.85, "DD-PBE0": -0.86, "HISS": -0.84, "HSE06, relaxed": -0.85}, "notes": ["In HSE06, HISS and relaxed HSE06, the other charge is the stable one after that hop."], "note_on_the_runs": "A run of rough relaxations has up to four, with the time of all and the steps of the longest.", "run_times": ["rough r²SCAN relaxations of a search, in our DFT code, 9 runs (167 to 168 atoms): 55 to 846 s each on 4 vCPUs (AMD EPYC, Intel Xeon).", "relaxations with a learned potential, and not DFT, 2 runs (167 atoms): 6 to 7 s each on one shared H100.", "rough r²SCAN relaxations of a search, in our DFT code, 28 runs (167 to 168 atoms): 76 to 708 s each on 8 vCPUs (AMD EPYC, Intel Xeon).", "r²SCAN relaxation and single point, in our DFT code, 4 runs (167 atoms): 228 to 438 s each on 8 vCPUs (AMD EPYC).", "single points in HSE06, DD-PBE0, HISS, with the search for lower states, in our DFT code, 5 runs (167 to 168 atoms): 38 to 142 s each on one H200.", "HSE06 relaxation and single point, in our DFT code, 5 runs (167 to 168 atoms): 21 to 56 s each on one H200.", "the molecule O₂ in each method, in our DFT code (2 atoms): 231 s on 8 vCPUs (AMD EPYC).", "r²SCAN force constants by finite differences, in our DFT code (168 atoms): 235 s on 8 vCPUs (AMD EPYC).", "r²SCAN relaxation and single point, in our DFT code (168 atoms): 13 s on one H200.", "single points in r²SCAN, HSE06, DD-PBE0, HISS, with the search for lower states, in our DFT code (168 atoms): 118 s on one H200.", "single points in HSE06, with the search for lower states, in our DFT code (168 atoms): 38 s on one H200."]}